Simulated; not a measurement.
{"material": "amorphous SiO₂/largely crystalline HfO₂ with an oxide layer of Cs, at 3.6×10¹⁴ cations/cm²", "family": "thinner and thicker dipole layers between amorphous silica and largely crystalline hafnia", "design": {"dopant": "Cs", "codopant": null, "share": 50, "cations": 4}, "added_cations_1e14_per_cm2": {"Cs": 3.63}, "method": "Learned potentials made this structure. NEP89 quenched the two films, and PET-MAD relaxed them, and then, with every mass set to 25 u, melted the middle of the stack at 5000 K, held it at 3200 K for 4.5 ps, cooled it to 1400 K in 9 ps and then to 100 K, and relaxed it. r²SCAN at 500 eV (PAW, Γ point, dipole correction) then relaxed it for up to 12 steps, towards 0.12 eV/Å. Atoms tagged 0 stayed where the potentials put them, and those tagged 2 moved as one body. The undoped stacks' and crystalline oxides' values were calculated beforehand in the DFT code, with the same PAW files. A threshold shift is the vacuum step of a blank, which is the same stack with a layer of HfO₂, less this stack's. The blank's layer has as many cations as this one. What HSE06 adds to the blank is taken from a blank with eight. No cell was tested for whether bonds still join the silica to the hafnia.", "check_against_measurements": "At this dose the method failed its check. With La, Al and Y, mean shifts from the blank were 0.165 V off, where predicting no shift gives 0.166, though the three came out in the measured order. From the stack with no layer, which wasn't the check's zero, they were 0.05 V off. The measured values were interpolated or scaled from other doses, and the other elements and quantities are unchecked at this one. No measured shift was compared for Cs.", "limits": "There is no silicon channel, gate metal or fixed charge, and the layer was put at the interface by hand. The potentials have no explicit long-range electrostatics. PET-MAD's energies favour large dipoles more than r²SCAN's do, so it probably exaggerates differences between layers. The slab's free faces can set its gap. The melt's height is fixed by an assumed volume for each oxide, which the added thickness mostly repeats.", "note": "This is one small glass. Its step scatters from glass to glass by 0.6 to 1.2 V, depending on the layer, so only the mean of many is a prediction. A state's shares are as the DFT code divides it among the atoms, and another division would give other shares.", "zero_of_the_shifts": "The blank only adds HfO₂ to HfO₂, which should shift nothing, yet its vacuum step lies 0.21 ± 0.05 V from that of the stack with no layer, for an unknown cause. So the zero of these shifts is unsure by about that much, and those from the blank were mostly more negative than the measured ones.", "threshold_shift_of_all_cells_V": {"mean": -1.535, "standard_error": 0.116, "cells": 126, "mean_from_the_stack_with_no_layer": -1.317}, "r2SCAN": {"vacuum_step_hafnia_less_silica_eV": -1.222, "slab_gap_eV": 3.344, "highest_filled_state_shares": {"O": 0.92, "Si": 0.05, "Hf": 0.0, "Cs": 0.03}, "lowest_empty_state_shares": {"O": 0.39, "Si": 0.0, "Hf": 0.57, "Cs": 0.04}, "threshold_shift_V": -0.133, "largest_force_left_eV_per_angstrom": 0.114, "dopants": {"Cs": {"effective_coordination_number": 5.94, "oxygen_bond_angstrom": 3.101, "share_of_its_oxygens_on_Si": 0.73, "share_of_its_oxygens_on_Hf": 0.36}}, "Si_O_Si_bridges": 45, "oxygens_on_one_Si": 6, "O_O_bonds": 0}, "structure_from_the_learned_potentials": {"cell_angstrom": [10.5, 10.5, 29.0], "elements": "O O O O O O Si Si O Si Si O Si Si O O O Si O O O O O Si O Si O O O O O O Si O O Si Si Si O Si O O O O Si O O O Si O O Si Si Si O Si O O O Si O Si O O O Si O O O Si O O O Hf O Hf O O Hf O O O O O Hf Hf O O O O O O Hf O Hf O O O O Hf O O O O O O Hf Hf Hf Hf O O Hf O O O Hf Hf O O O Hf O O O Hf Hf Hf O Hf O O O Hf Hf O O Hf O O O O O Hf Cs O Cs Cs O Cs", "tags": "010010110101110000001111100001100101110110010101000011100010001111111111211221122212122212112112111122211112121122222122212122222121121112112111111111", "positions_angstrom": [[6.141, 8.973, 7.595], [10.33, 3.684, 12.425], [9.391, 1.949, 9.355], [10.166, 5.298, 6.549], [0.894, 7.684, 10.117], [6.963, 2.756, 8.707], [8.349, 3.196, 9.438], [0.551, 9.808, 13.352], [1.742, 6.793, 5.777], [4.294, 8.694, 10.782], [8.683, 5.002, 7.155], [8.762, 0.448, 11.389], [8.738, 3.596, 12.435], [5.401, 8.907, 16.021], [5.403, 3.307, 6.749], [3.148, 7.397, 7.953], [1.824, 9.548, 8.278], [3.17, 6.574, 6.549], [3.683, 3.306, 8.727], [4.172, 9.455, 9.344], [5.634, 8.951, 11.667], [8.203, 2.268, 13.247], [9.126, 6.695, 11.175], [3.295, 3.266, 10.334], [4.258, 7.056, 10.556], [0.199, 6.823, 6.299], [8.494, 9.266, 6.871], [4.538, 7.1, 5.82], [6.724, 8.22, 5.299], [3.889, 0.884, 13.332], [2.27, 4.147, 13.471], [7.877, 6.436, 6.933], [0.592, 8.653, 8.865], [1.888, 3.968, 10.769], [10.077, 9.801, 9.348], [9.033, 0.419, 9.813], [0.141, 7.25, 11.477], [6.368, 8.844, 13.101], [7.638, 0.006, 9.109], [7.769, 6.306, 11.963], [3.855, 9.353, 16.253], [3.407, 5.007, 6.8], [8.854, 4.558, 8.728], [0.962, 6.053, 12.184], [5.357, 8.448, 6.238], [8.074, 5.016, 12.969], [4.016, 9.436, 6.58], [3.27, 1.735, 10.908], [8.147, 7.855, 6.089], [7.968, 3.675, 6.469], [6.979, 1.038, 6.762], [7.304, 10.127, 7.582], [2.98, 0.548, 12.107], [5.129, 5.694, 10.243], [7.148, 10.244, 13.343], [4.506, 4.257, 7.716], [0.11, 7.644, 7.701], [5.345, 5.358, 8.629], [7.382, 7.558, 12.927], [3.329, 9.028, 8.028], [9.567, 7.525, 5.321], [6.842, 2.643, 7.097], [8.052, 3.471, 10.98], [9.679, 0.133, 13.806], [3.129, 9.45, 11.598], [8.432, 0.656, 12.952], [4.454, 4.35, 10.912], [5.652, 7.885, 17.35], [6.577, 5.946, 10.939], [1.317, 4.423, 12.259], [0.01, 8.547, 12.421], [1.357, 0.448, 12.465], [10.383, 3.639, 23.699], [3.208, 9.457, 18.148], [1.509, 8.163, 17.953], [10.382, 10.329, 22.173], [5.132, 9.211, 21.886], [3.392, 2.632, 19.882], [5.208, 6.738, 19.429], [5.131, 6.489, 21.687], [5.132, 3.959, 21.877], [6.88, 3.64, 23.696], [5.126, 5.28, 18.04], [8.632, 9.214, 21.88], [5.13, 1.411, 19.583], [6.882, 5.078, 22.167], [10.384, 6.445, 23.638], [10.38, 1.196, 23.65], [8.767, 0.154, 18.079], [1.631, 9.209, 21.882], [10.392, 5.351, 20.012], [3.39, 5.37, 20.016], [1.631, 7.737, 23.27], [3.263, 0.118, 20.003], [3.397, 4.049, 18.485], [8.633, 3.964, 21.884], [8.652, 5.384, 18.044], [6.698, 9.842, 16.258], [6.887, 5.334, 19.995], [7.038, 9.421, 18.22], [5.139, 1.238, 21.689], [8.632, 6.492, 21.684], [3.379, 8.885, 23.701], [8.764, 8.163, 17.99], [3.519, 7.852, 19.416], [1.178, 9.249, 14.673], [6.879, 4.026, 18.443], [1.632, 2.49, 23.275], [8.641, 6.765, 19.533], [5.131, 7.738, 23.273], [1.64, 5.372, 18.045], [1.551, 0.186, 18.024], [10.384, 5.076, 22.167], [3.382, 6.442, 23.642], [1.636, 6.486, 21.684], [10.38, 8.886, 23.697], [3.382, 10.323, 22.172], [10.394, 9.346, 18.481], [6.881, 6.446, 23.641], [6.882, 8.887, 23.699], [8.633, 1.244, 21.689], [1.639, 1.504, 19.593], [1.634, 3.957, 21.88], [6.863, 7.869, 19.67], [3.383, 3.637, 23.697], [3.383, 5.075, 22.167], [8.631, 7.742, 23.269], [5.133, 2.492, 23.271], [3.384, 1.195, 23.642], [8.634, 1.498, 19.572], [1.628, 1.237, 21.692], [5.104, 10.371, 18.338], [6.975, 0.132, 19.997], [6.882, 10.329, 22.174], [10.377, 4.082, 18.46], [10.404, 7.864, 19.885], [5.504, 8.414, 14.433], [8.632, 2.491, 23.276], [6.874, 2.627, 19.849], [10.382, 2.645, 19.858], [6.886, 1.197, 23.649], [10.414, 0.116, 20.062], [5.119, 2.825, 18.01], [1.664, 6.766, 19.501], [1.837, 1.694, 15.254], [1.645, 2.93, 18.026], [9.231, 7.467, 15.241], [5.143, 3.273, 13.715], [8.631, 2.932, 18.014], [2.712, 6.891, 14.713]]}, "structure_after_r2SCAN": {"cell_angstrom": [10.5, 10.5, 29.0], "elements": "O O O O O O Si Si O Si Si O Si Si O O O Si O O O O O Si O Si O O O O O O Si O O Si Si Si O Si O O O O Si O O O Si O O Si Si Si O Si O O O Si O Si O O O Si O O O Si O O O Hf O Hf O O Hf O O O O O Hf Hf O O O O O O Hf O Hf O O O O Hf O O O O O O Hf Hf Hf Hf O O Hf O O O Hf Hf O O O Hf O O O Hf Hf Hf O Hf O O O Hf Hf O O Hf O O O O O Hf Cs O Cs Cs O Cs", "tags": "010010110101110000001111100001100101110110010101000011100010001111111111211221122212122212112112111122211112121122222122212122222121121112112111111111", "positions_angstrom": [[6.141, 8.973, 7.595], [10.402, 3.784, 12.413], [9.391, 1.949, 9.355], [10.166, 5.298, 6.549], [0.952, 7.722, 10.122], [6.963, 2.756, 8.707], [8.354, 3.195, 9.432], [0.601, 9.888, 13.345], [1.742, 6.793, 5.777], [4.308, 8.71, 10.785], [8.683, 5.002, 7.155], [8.874, 0.495, 11.382], [8.811, 3.683, 12.41], [5.846, 9.438, 15.951], [5.403, 3.307, 6.749], [3.148, 7.397, 7.953], [1.824, 9.548, 8.278], [3.17, 6.574, 6.549], [3.683, 3.306, 8.727], [4.172, 9.455, 9.344], [5.649, 8.98, 11.664], [8.32, 2.359, 13.245], [9.194, 6.759, 11.142], [3.342, 3.298, 10.345], [4.284, 7.068, 10.568], [0.199, 6.823, 6.299], [8.494, 9.266, 6.871], [4.538, 7.1, 5.82], [6.724, 8.22, 5.299], [3.884, 0.897, 13.36], [2.366, 4.256, 13.456], [7.877, 6.436, 6.933], [0.592, 8.653, 8.865], [1.95, 4.034, 10.774], [10.077, 9.801, 9.348], [9.042, 0.425, 9.802], [0.2, 7.313, 11.486], [6.485, 8.958, 13.041], [7.638, 0.006, 9.109], [7.828, 6.381, 11.918], [4.354, 10.02, 16.16], [3.407, 5.007, 6.8], [8.854, 4.558, 8.728], [1.029, 6.138, 12.204], [5.357, 8.448, 6.238], [8.13, 5.099, 12.934], [4.016, 9.436, 6.58], [3.312, 1.773, 10.926], [8.147, 7.855, 6.089], [7.968, 3.675, 6.469], [6.979, 1.038, 6.762], [7.304, 10.127, 7.582], [3.007, 0.588, 12.108], [5.168, 5.713, 10.242], [7.182, 10.403, 13.203], [4.506, 4.257, 7.716], [0.11, 7.644, 7.701], [5.345, 5.358, 8.629], [7.468, 7.652, 12.866], [3.329, 9.028, 8.028], [9.567, 7.525, 5.321], [6.842, 2.643, 7.097], [8.098, 3.506, 10.976], [9.723, 0.186, 13.815], [3.157, 9.478, 11.612], [8.522, 0.754, 12.927], [4.523, 4.361, 10.917], [6.107, 8.559, 17.36], [6.63, 6.01, 10.904], [1.395, 4.52, 12.256], [0.07, 8.603, 12.441], [1.378, 0.507, 12.422], [11.009, 4.452, 23.554], [3.816, 10.198, 18.075], [2.13, 8.91, 17.854], [11.007, 11.143, 22.028], [5.758, 10.024, 21.741], [4.009, 3.411, 19.737], [5.813, 7.506, 19.288], [5.757, 7.302, 21.542], [5.758, 4.773, 21.732], [7.506, 4.453, 23.551], [5.744, 6.01, 17.916], [9.257, 10.028, 21.736], [5.754, 2.182, 19.428], [7.507, 5.891, 22.022], [11.01, 7.259, 23.494], [11.005, 2.009, 23.505], [9.346, 0.898, 17.908], [2.257, 10.023, 21.737], [11.02, 6.138, 19.862], [4.002, 6.143, 19.867], [2.257, 8.55, 23.125], [3.901, 0.914, 19.865], [4.015, 4.806, 18.343], [9.258, 4.778, 21.74], [9.263, 6.127, 17.917], [7.188, 10.337, 16.055], [7.51, 6.13, 19.849], [7.628, 10.167, 18.055], [5.765, 2.052, 21.544], [9.258, 7.305, 21.539], [4.004, 9.699, 23.556], [9.356, 8.896, 17.826], [4.117, 8.63, 19.365], [1.266, 9.383, 14.673], [7.499, 4.783, 18.318], [2.258, 3.304, 23.13], [9.244, 7.539, 19.39], [5.757, 8.552, 23.128], [2.262, 6.126, 17.905], [2.164, 0.924, 17.91], [11.01, 5.889, 22.022], [4.008, 7.256, 23.498], [2.262, 7.3, 21.54], [11.006, 9.7, 23.552], [4.007, 11.137, 22.027], [10.992, 10.079, 18.321], [7.507, 7.259, 23.496], [7.508, 9.701, 23.554], [9.259, 2.058, 21.544], [2.253, 2.276, 19.441], [2.259, 4.771, 21.736], [7.478, 8.666, 19.528], [4.009, 4.45, 23.553], [4.008, 5.889, 22.023], [9.257, 8.555, 23.124], [5.759, 3.305, 23.126], [4.01, 2.008, 23.497], [9.254, 2.254, 19.412], [2.254, 2.051, 21.547], [5.723, 11.148, 18.168], [7.587, 0.916, 19.834], [7.508, 11.143, 22.029], [11.005, 4.84, 18.33], [10.997, 8.65, 19.748], [5.8, 8.639, 14.494], [9.258, 3.305, 23.131], [7.5, 3.409, 19.721], [11.004, 3.424, 19.725], [7.512, 2.01, 23.505], [11.01, 0.894, 19.896], [5.748, 3.564, 17.862], [2.277, 7.528, 19.368], [1.68, 2.014, 15.133], [2.258, 3.672, 17.871], [9.364, 7.6, 15.225], [5.258, 3.152, 13.823], [9.261, 3.676, 17.871], [3.02, 7.269, 14.676]]}, "run_times": ["melt and quench of 2 cells with the learned potential PET-MAD, 64 runs (150 atoms): 2,106 to 4,467 s each on 4 vCPUs (AMD EPYC, Intel Xeon).", "r²SCAN relaxation, 127 runs (150 atoms): 109 to 1,030 s each on 16 vCPUs (AMD EPYC, Intel Xeon).", "HSE06 single point, 4 runs (150 atoms): 405 to 669 s each on 16 vCPUs (AMD EPYC, Intel Xeon)."]}